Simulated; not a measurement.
{"formula": "Sc2AgSn", "space_group": "P4/mmm", "property": "plasma frequency and Fermi velocity", "method": {"name": "r²SCAN", "program": "The DFT code and BoltzTraP2 26.3.1", "known_error": "In our tests on 28 metals, its plasma frequencies missed the measured ones by 13% in the median and were mostly too high, most of all in the magnets Fe and FeSn, at 1.7 and 2.6 times the measured."}, "notes": ["BoltzTraP2 interpolated the bands from 1920 irreducible k-points. The sums over the Fermi surface are at 300 K, without spin–orbit coupling. The plasma frequency is Drude's, unscreened. All electrons are taken to have one mean free path λ, which isn't calculated. Correlations that make electrons heavier are left out.", "These are the figures of the magnetic order that is given, and can change much with that order.", "The remaining notes are on the crystal's structure and ground state.", "r²SCAN can give a metal moments that are too large, or that the real one lacks, and can choose the wrong order."], "caution": "The crystal's structure or ground state is in some doubt; see the notes after the results.", "values": {"plasma_frequency_eV": 3.51, "rms_fermi_velocity_1e5_m_per_s": 3.91, "resistivity_times_mean_free_path_1e-16_ohm_m2": 18.2, "lowest_plasma_frequency_eV": 3.33, "highest_plasma_frequency_eV": 3.59, "resistivity_times_mean_free_path_along_best_axis_1e-16_ohm_m2": 17.3, "resistivity_times_mean_free_path_along_worst_axis_1e-16_ohm_m2": 18.7}, "structure": {"cell": {"a": 4.609, "c": 4.001}, "sites": [["Sc", "2e", 0, 0.5, 0.5], ["Ag", "1a", 0, 0, 0], ["Sn", "1c", 0.5, 0.5, 0]], "relaxed_in": "r²SCAN", "starting_structure": "a calculated one from the Alexandria database"}, "ground_state": {"method": "r²SCAN", "program": "dft", "energy_above_hull_meV_per_atom": 86, "magnetic_order": "antiferromagnetic", "kind_of_order_is_decided_in_this_method": false}, "notes_on_the_results": {"notes": ["The plasma frequency is 3.59 eV in the ab plane and 3.33 along c, with a root mean square of 3.51. On their own k-mesh, these sums have 0.65 states per eV and atom at the Fermi level.", "The resistivity times λ is 18.7 × 10⁻¹⁶ Ω m² in the ab plane and 17.3 along c, with a harmonic mean of 18.2.", "The remaining notes are on the crystal's structure and ground state.", "The magnetic order is undecided, since the lowest states are too close to rank with confidence."]}, "run_times": {"this_property": ["r²SCAN single point with band energies, 11 runs (8 atoms, 1,200 k-points, spin-polarised): from 17 s (bands at 292 k-points) to 51 s (bands at 640 k-points) on 16 vCPUs, summing to 6.5 min.", "BoltzTraP2, band interpolation and Boltzmann transport, 5 runs (8 atoms): from 6 s (12 bands, 50 irreducible k-points) to 27 s (14 bands, 1,920 irreducible k-points) on 4 vCPUs (AMD EPYC), summing to 53 s.", "Together these used 1.8 vCPU-hours."]}}